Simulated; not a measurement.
{"formula": "Ta3Nb4Pd", "space_group": "Pmmm", "property": "optical response and colour of a metal", "method": {"name": "r²SCAN", "program": "dft", "known_error": "In our tests on 21 metals, its reflectance near 633 nm missed the measured one by 4 percentage points in the median, but by 19 to 28 in copper, TiN and AuAl₂, and in an earlier test by 38 in VN."}, "notes": ["The spectrum is that of independent particles, without local fields or spin–orbit coupling. The free electrons' damping isn't calculated, but taken as 0.1 eV. The transitions between bands are smeared by 0.1 eV, and their lifetimes, which would smooth peaks and dips, are left out.", "A reflectance is a flat surface's at normal incidence, and the colour is that of its mirror reflection in daylight. They and ε are means over polarisations. The film is free-standing and has that mean ε, and the sunlight is AM1.5G. The sphere is far smaller than the wavelength, and a value for a range is a mean over photon energy.", "The lowest plasmon is taken as the first energy at which ε₁ rises through zero with an ε₂ under 2, or under 5 if that zero is sharp. The strongest peak of energy loss can lie far higher. Over 8 eV ε₁ often grazes zero, so the plasmon can be many eV wide, and another zero could have counted. Its energy hasn't been tested against measurement."], "structure": {"cell": {"a": 3.316, "b": 4.693, "c": 9.048}, "sites": [["Ta", "1a", 0, 0, 0], ["Ta", "2r", 0, 0.5, 0.2528], ["Nb", "1f", 0.5, 0.5, 0], ["Nb", "1h", 0.5, 0.5, 0.5], ["Nb", "2s", 0.5, 0, 0.2531], ["Pd", "1c", 0, 0, 0.5]], "relaxed_in": "r²SCAN", "starting_structure": "a calculated one from the Alexandria database"}, "values": {"unscreened_plasma_energy_of_free_electrons_eV": 5.2, "least_unscreened_plasma_energy_over_polarisations_eV": 4.61, "polarisation_of_plasmon_and_onset": "along a", "lowest_plasmon_eV": 21.18, "interband_onset_eV": null, "reflectance_percent": {"450 nm": 53, "550 nm": 62, "633 nm": 63, "650 nm": 64}, "permittivity_at_633_nm": {"ε1": -8.3, "ε2": 23}, "interband_ε2": {"0.5 eV": 147, "0.75 eV": 92, "1 eV": 56, "1.25 eV": 35, "1.5 eV": 30, "2 eV": 22, "3 eV": 16, "5 eV": 16}, "plasmonic_quality_−ε1/ε2_at_633_nm": 0.37, "colour_CIELAB": {"L*": 82, "a*": -1, "b*": 6, "C*": 7}, "sunlight_absorbed_by_an_opaque_piece_percent": 31, "daylight_through_a_10_nm_film_percent": 20, "width_of_hyperbolic_range_eV": 0.0, "absorption_of_a_small_sphere_in_water_um2_per_um3": {"400 to 700 nm": 14, "700 to 1350 nm": 3.4}, "mean_interband_ε2_from_800_to_2500_nm": 65}, "ground_state": {"method": "r²SCAN", "program": "dft", "energy_above_hull_meV_per_atom": 58, "magnetic_order": "none"}, "notes_on_the_results": {"notes": ["The free electrons' plasma energy is 5.20 eV (5.9 along a, 5.0 along b and 4.6 along c). The plasmon is given for light polarised along a, where the crystal conducts best. That polarisation's ε₁ first rises through zero at 3.80 eV, but with an ε₂ of 12 that is too damped to count as a plasmon. The lowest zero that is sharp, or has little loss, is the plasmon at 21.18 eV.", "Up to 8 eV, the mean ε₂ of the transitions between bands has a local peak of 16 at 4.8 eV. For light polarised along a, the ε₂ of the transitions between bands is already over 1 at 0.3 eV, the lowest energy that is looked at, so no onset is given. A clear window, in which it stays under 1 just above the plasmon, is looked for only where the plasmon lies under 5 eV.", "At 633 nm, depending on the polarisation, it reflects 66% along a, 59% along b and 64% along c, a contrast of 7 points.", "The absorption of a small sphere of it in water has no strong, clear peak between 0.5 and 5 eV, but rises to 34 μm² per μm³ by 5 eV. The sphere's plasmon needs ε₁ near −3.5 and a small ε₂.", "From 2.78 eV to 3.44 eV, ε₁ is negative for one polarisation and positive for another, and that is the widest of several such stretches. But to count as hyperbolic it has to be larger in size than ε₂ in both, and no such range is 0.05 eV wide. Within that stretch it comes nearest at 3.28 eV, where ε is −3.3 + 15i along a, 0.48 + 16i along b and −2.5 + 16i along c."]}, "run_times": {"this_property": ["r²SCAN single point with independent-particle optics (8 atoms, 420 k-points, 210-point k-mesh for the optics, 139 bands, k·p interpolation between the k-points): 72 s on 4 vCPUs (AMD EPYC)."]}}